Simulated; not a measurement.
{"formula": "C11H21AuCl4N2", "space_group": "Cmc2_1", "property": "effective masses", "method": {"name": "r²SCAN+rVV10 without spin–orbit coupling or phonons, as the bare bands' conductivity masses, averaged over each edge's carriers at 300 K", "program": "The DFT code and BoltzTraP2 26.3.1", "known_error": "We have no test on crystals of molecules, whose masses depend strongly on the functional, and whose real carriers often hop as small polarons."}, "notes": ["A carrier's mass is the harmonic mean over directions.", "The distance to the next band is the least at one k-point, among the states within 0.1 eV of the edge.", "Spin–orbit coupling on its heavy atoms can change the masses markedly.", "Values are capped at 50 mₑ. A heavier mass is only rough, and the interpolation's noise can make it far too light."], "caution": "The crystal's structure or ground state is in some doubt; see the notes after the results.", "structure": {"cell": {"a": 9.762, "b": 14.591, "c": 11.505}, "sites": [["N", "4a", 0, 0.1459, -0.0005], ["N", "4a", 0, 0.2781, 0.0858], ["H", "4a", 0, 0.0653, 0.7236], ["H", "4a", 0, 0.0619, 0.1526], ["H", "4a", 0, 0.229, 0.2624], ["H", "4a", 0, 0.2705, 0.8995], ["H", "4a", 0, 0.5035, 0.0127], ["H", "8b", 0.0913, 0.1603, 0.778], ["H", "8b", 0.0909, 0.4147, 0.9421], ["H", "8b", 0.1298, 0.3643, 0.2614], ["H", "8b", 0.13, 0.0192, 0.5102], ["H", "8b", 0.1341, 0.038, 0.3593], ["H", "8b", 0.1328, 0.4742, 0.1957], ["H", "8b", 0.2206, 0.0582, 0.9194], ["H", "8b", 0.22, 0.3807, 0.1294], ["Au", "4a", 0, 0.2942, 0.5811], ["C", "4a", 0, 0.0726, 0.9092], ["C", "4a", 0, 0.1182, 0.7905], ["C", "4a", 0, 0.1299, 0.1171], ["C", "4a", 0, 0.2125, 0.1712], ["C", "4a", 0, 0.2365, 0.9824], ["C", "4a", 0, 0.3789, 0.1089], ["C", "4a", 0, 0.4302, 0.9938], ["C", "8b", 0.1291, 0.4007, 0.1785], ["C", "8b", 0.1294, 0.0152, 0.9259], ["Cl", "8b", 0.1664, 0.3398, 0.7099], ["Cl", "8b", 0.1665, 0.2467, 0.453]], "relaxed_in": "r²SCAN+rVV10", "starting_structure": "a measured one from the Crystallography Open Database"}, "values": {"electron_mass_mₑ": 2.1, "electron_masses_by_direction_mₑ": {"along c": 1.0, "along a": 2.2, "along b": "over 50"}, "electron_density_of_states_mass_mₑ": 4.0, "effective_density_of_conduction_states_at_300_K_per_cm3": 2e+20, "conduction_bottom_at": "Γ", "distance_to_the_next_conduction_band_eV": 0.25, "hole_mass_mₑ": 2.1, "hole_masses_by_direction_mₑ": {"along a": 0.92, "along c": 3.1, "along b": "over 50"}, "hole_density_of_states_mass_mₑ": 4.4, "effective_density_of_valence_states_at_300_K_per_cm3": 2.3e+20, "valence_top_at": "Γ", "distance_to_the_next_valence_band_eV": 0.0}, "ground_state": {"method": "r²SCAN+rVV10", "program": "dft", "energy_above_hull_meV_per_atom": 132, "magnetic_order": "none"}, "notes_on_the_results": {"notes": ["Electrons, whose edge lies at Γ: 1.02 mₑ along c, 2.24 along a and 720 along b, with a harmonic mean of 2.11. Their density-of-states mass, with all bands and valleys, is 4.02 mₑ. At the edge's own wavevector, the next band lies 0.55 eV higher. Among the states within 0.1 eV of the edge, that vertical distance falls to about 0.25 eV.", "Holes, whose edge lies at Γ: 0.92 mₑ along a, 3.08 along c and over 1500 along b, with a harmonic mean of 2.13. Their density-of-states mass, with all bands and valleys, is 4.42 mₑ. At the edge's own wavevector, the next band lies 0.20 eV lower. Among the states within 0.1 eV of the edge, that vertical distance falls to zero.", "The remaining notes are on the crystal's structure and ground state.", "In our tests on crystals of molecules, so narrow a gap in r²SCAN+rVV10 was typically 25 to 40% narrower than HSE06's."]}, "run_times": {"this_property": ["r²SCAN+rVV10 single point with band energies, 7 runs (78 atoms, 16 k-points): from 24 s (bands at 2 k-points) to 5.6 min (bands at 320 k-points) on 16 vCPUs, summing to 19 min.", "BoltzTraP2, band interpolation and Boltzmann transport (78 atoms, 4 bands, 388 irreducible k-points): 4 s on 4 vCPUs (AMD EPYC).", "Together these used 4.9 vCPU-hours."]}}